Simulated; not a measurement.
{"formula": "ThAm2O6", "space_group": "P-3m1", "property": "band gap", "method": {"name": "HSE06, without phonons or spin–orbit coupling", "program": "our DFT code", "known_error": "In our tests on four magnetic dioxides of actinides, HSE06 missed the measured gap by 0.3 eV on average."}, "notes": ["The least direct gap is taken within one spin.", "With americium this gap may depend on the code: in our one test, of its diiodide, VASP's was 0.4 eV narrower than our DFT code's.", "HSE06 with spin–orbit coupling isn't set up here for magnets.", "Spin–orbit coupling, which is left out, splits a partly filled f shell, and may change this gap markedly.", "The remaining notes are on the crystal's structure and ground state.", "Nearly all the compounds of Am from which the hull is built are copies of like elements' compounds, so a missing competing phase is likelier than usual.", "A partly filled 5f shell has several states in r²SCAN, and a calculation can end in one that is up to 0.1 eV per atom above the lowest, with another gap and another ranking of the magnetic orders. In our tests against measurement, r²SCAN bound trivalent americium too weakly, by about 0.8 eV for each Am atom, and tetravalent by 0.4. So it can make americium divalent where it really isn't.", "r²SCAN can give a metal moments that are too large, or that the real one lacks, and can choose the wrong order."], "caution": "The crystal's structure or ground state is in some doubt; see the notes after the results.", "structure": {"cell": {"a": 3.859, "c": 9.482}, "sites": [["Th", "1a", 0, 0, 0], ["Am", "2d", "1/3", "2/3", 0.3381], ["O", "2c", 0, 0, 0.259], ["O", "2d", "1/3", "2/3", 0.0887], ["O", "2d", "1/3", "2/3", 0.581]], "relaxed_in": "r²SCAN", "starting_structure": "a guess, made by putting other elements into another crystal's structure, with its cell estimated from like compounds, by learned potentials and a fit to DFT's volumes"}, "values": {"band_gap_eV": 1.3, "gap_type": "indirect", "valence_top_at": "Γ", "conduction_bottom_at": "A", "least_direct_gap_eV": 1.35, "least_direct_gap_at": "A", "band_gap_with_spin_orbit_eV": null}, "ground_state": {"method": "r²SCAN", "program": "our DFT code", "energy_above_hull_meV_per_atom": 27, "band_gap_eV": 0.0, "band_gap_with_spin_orbit_eV": 0.0, "magnetic_order": "ferromagnetic", "kind_of_order_is_decided_in_this_method": false}, "notes_on_the_results": {"notes": ["Both edges belong to the majority spin.", "The structure was relaxed as a metal's, since r²SCAN leaves it no gap.", "The remaining notes are on the crystal's structure and ground state.", "The ground state's moments on americium are the spins alone, without the orbital moments that spin–orbit coupling brings. The real moments on americium, and their order, may be quite different, or they may vanish.", "The magnetic order is undecided, since the lowest states are too close to rank with confidence.", "r²SCAN puts the filled 5f levels of americium too high and the empty ones too low, which can close a gap, and then makes its magnetic order unreliable. Such salts are usually insulators, so the real crystal may well have a gap.", "Spin–orbit coupling takes the ground state's density of states at the Fermi level from 0.57 to 0.68 per eV per atom."]}, "run_times": {"this_property": ["Our DFT code, HSE06 single point with band energies, 2 runs (9 atoms, 144 k-points, bands at 7 k-points, spin-polarised): 5.6 min each on 16 vCPUs (Intel Xeon).", "Our DFT code, PBEsol+U single point, 2 runs (9 atoms, 36 k-points, spin-polarised): 5 to 6 s each on 4 vCPUs (Intel Xeon).", "Our DFT code, PBEsol+U search for the lowest filling of the orbitals (9 atoms, 36 k-points, spin-polarised, light settings): 12 s on 4 vCPUs (Intel Xeon).", "Together these used 3.0 vCPU-hours."]}}